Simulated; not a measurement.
{"formula": "YAg3Sc2S6", "space_group": "C2/m", "property": "elastic stiffness", "method": {"name": "r²SCAN, from the stresses under strains of about 1% with the atoms relaxed, at 0 K", "program": "dft", "known_error": "In our tests of r²SCAN on semiconductors and insulators without moments, the bulk modulus was typically 6% from the measured one (167 crystals), and the shear modulus 4%, mostly too high (57)."}, "notes": ["The constants are the independent ones, in Voigt's notation, with x along a and y in the plane of a and b.", "The first three moduli are a polycrystal's, as Hill's means of Reuss's and Voigt's bounds, and they give the sound speeds and the Debye temperature. The hydrostatic bulk modulus is a single crystal's, in the limit of zero pressure. The minimum conductivity is Cahill's estimate of what vibrations alone would carry in the same solid fully disordered, at high temperature, and isn't the crystal's.", "An elastically stable crystal can still have unstable vibrations.", "The remaining notes are on the crystal's structure and ground state.", "r²SCAN puts Cu's and Ag's filled d levels too high, so such a compound's gap is typically 0.6 to 1.1 eV too narrow, and can close."], "caution": "Some of these results are doubtful; see the notes after them.", "structure": {"cell": {"a": 15.449, "b": 3.847, "c": 9.164, "beta": 107.83}, "sites": [["Ag", "2a", 0, 0, 0], ["Ag", "4i", 0.3257, 0, 0.5852], ["Y", "2c", 0, 0, 0.5], ["Sc", "4i", 0.3317, 0, 0.1579], ["S", "4i", 0.1603, 0, 0.0236], ["S", "4i", 0.1827, 0, 0.652], ["S", "4i", 0.4934, 0, 0.7072]], "relaxed_in": "r²SCAN", "starting_structure": "a calculated one from the Alexandria database"}, "values": {"bulk_modulus_GPa": 44.7, "shear_modulus_GPa": 19.8, "young_modulus_GPa": 51.8, "poisson_ratio": 0.31, "elastically_stable": true, "elastic_constants_GPa": {"C11": 158, "C12": 37.9, "C13": 51.6, "C22": 94.2, "C23": 27.4, "C33": 66.2, "C44": 29.3, "C55": 21.6, "C66": 15.2, "C15": 13.5, "C25": 9.0, "C35": 27.6, "C46": 13.5}, "density_g_per_cm3": 4.45, "hydrostatic_bulk_modulus_GPa": 28.0, "bulk_modulus_bounds_GPa": [28.0, 61.4], "shear_modulus_bounds_GPa": [12.9, 26.7], "universal_anisotropy_index": 6.5, "bulk_over_shear_modulus": 2.26, "young_moduli_along_x_y_z_GPa": [109, 80.4, 22.2], "linear_compressibilities_along_x_y_z_per_TPa": [-1.81, 6.23, 31.1], "longitudinal_sound_speed_km_per_s": 4.0, "transverse_sound_speed_km_per_s": 2.11, "mean_sound_speed_km_per_s": 2.36, "debye_temperature_K": 252, "minimum_lattice_thermal_conductivity_W_per_m_K": 0.59}, "ground_state": {"method": "r²SCAN", "program": "dft", "energy_above_hull_meV_per_atom": 31, "magnetic_order": "none"}, "notes_on_the_results": {"notes": ["The crystal is so anisotropic that its polycrystal's moduli are only a rough guide."]}, "run_times": {"this_property": ["r²SCAN relaxation in a fixed cell for the elastic constants, 9 runs (12 atoms, 96 k-points): from 10 s (5 steps) to 21 s (4 steps) on 16 vCPUs (AMD EPYC), summing to 2.5 min."]}}